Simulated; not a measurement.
{"formula": "Ra2OsO5(OH)", "space_group": "Cm", "property": "refractive index and optical absorption", "method": {"name": "r²SCAN by independent particles, moved to HSE06's gap, without excitons, local fields, phonons or spin–orbit coupling", "program": "dft", "known_error": "We have no test on magnets, and in our tests on 54 other crystals with direct gaps over 1.2 eV, it missed the refractive index measured below the gap by 3% on average."}, "notes": ["Spin–orbit coupling, which is left out, may change the gap and this spectrum.", "The onsets share the error of HSE06's gap. In our one test on a magnet of a 4d or 5d metal HSE06's gap was about 2 eV wider than the measured one, and in 44 magnetic insulators of 3d metals it missed by 0.7 eV on average.", "The remaining notes are on the crystal's structure and ground state.", "Nearly all the compounds of Ra from which the hull is built are copies of like elements' compounds, so a missing competing phase is likelier than usual.", "The magnetic orders were compared without spin–orbit coupling, which is strong on Os, and can change which is lowest.", "r²SCAN can choose the wrong magnetic order, or give one to a crystal that really has none."], "caution": "Some of these results are doubtful; see the notes after them.", "values": {"refractive_index_at_long_wavelengths": 2.18, "electronic_permittivity": 4.76, "refractive_index_at_589_nm": 2.27, "refractive_index_at_589_nm_by_polarisation": {"at 16° from a": 2.15, "along b": 2.26, "at 27° from c": 2.39}, "birefringence_at_long_wavelengths": 0.183, "birefringence_at_589_nm": 0.244, "abbe_number": null, "onset_of_direct_absorption_at_1_per_μm_eV": 1.47, "onset_above_band_gap_eV": 0.02, "onset_of_direct_absorption_at_10_per_μm_eV": 2.3, "direct_absorption_at_589_nm_per_μm": 3.9, "efficiency_of_an_ideal_solar_cell_0.5_μm_thick_by_direct_absorption_percent": 24.7}, "structure": {"cell": {"a": 8.192, "b": 9.224, "c": 5.617, "beta": 133.07}, "sites": [["Ra", "4b", 0, 0.2374, 0], ["Os", "2a", 0.5005, 0, 0.5011], ["O", "2a", 0.1921, 0, 0.4102], ["O", "2a", 0.2818, 0, 0.0585], ["O", "2a", 0.6238, 0, 0.9148], ["O", "2a", 0.7449, 0, 0.5556], ["O", "4b", 0.4959, 0.2068, 0.4991], ["H", "2a", 0.1996, 0, 0.5897]], "relaxed_in": "r²SCAN", "starting_structure": "a guess, made by putting other elements into another crystal's structure, with its cell estimated from like compounds, by learned potentials and a fit to DFT's volumes"}, "ground_state": {"method": "r²SCAN", "program": "dft", "energy_above_hull_meV_per_atom": 0, "magnetic_order": "antiferromagnetic"}, "notes_on_the_results": {"notes": ["Every transition is moved up by 1.15 eV, which makes the least direct gap 1.45 eV, as in HSE06. That is also its band gap.", "The transition across r²SCAN's least direct gap is forbidden or nearly so: its Kane energy 2|p|²/m is under 0.01 eV. No transition at that point up to 3.0 eV higher has a mean Kane energy of 1 eV.", "Some polarisation reaches 1 per μm at 1.46 eV, and at 1.95 eV all of them do, a spread of 0.49 eV. The first polarisation lies nearly perpendicular to the bc plane and the last at 4° from c, 79° apart.", "Up to 8 eV, the mean ε₂, smoothed by 0.1 eV, has peaks of 1.8 at 2.3 eV, 6.3 at 4.3 eV, 5.5 at 5.0 eV and 2.0 at 5.9 eV.", "Light of 589 nm lies above the direct gap, so the index there is the real part of a complex one, which we haven't tested and which can change fast with the wavelength. The mean index doesn't rise from 656 nm to 486, where it is 2.28 and 2.06, so it has no Abbe number.", "Sunlight (AM1.5G) offers 30.8 mA/cm² above the band gap of 1.45 eV, of which a film 500 nm thick on a mirror, with no reflection at its front, absorbs 23.4. With only the radiative loss of a perfect absorber with that gap, a film's efficiency would be 24.7%. That is as uncertain as the absorption near the edge.", "The shift exceeds the gap that it corrects, so the strength of the absorption near the edge is uncertain. Where that absorption is strong, the index is uncertain too, even at long wavelengths. In a magnet one shift for all transitions is crude, and those within an ion's own shell, which colour many such crystals, are missing. If p, d or f levels of Os form a band edge, spin–orbit coupling mixes them, which can brighten a weak or forbidden transition, though not one that parity forbids, and can shrink the spread between polarisations.", "HSE06 can hold up moments and open a false gap in a compound of a 4d or 5d metal that is really a metal, as many ruthenates and molybdates are.", "The remaining notes are on the crystal's structure and ground state.", "Without a U, the gap in r²SCAN of a compound with moments on an open d shell can be several times too narrow."]}, "run_times": {"this_property": ["HSE06 single point with band energies (20 atoms, 30 k-points, bands at 5 k-points, spin-polarised): 42 s on 32 vCPUs (AMD EPYC).", "r²SCAN single point with independent-particle optics, 2 runs (20 atoms, 288 k-points, spin-polarised): 1.7 min (1 k-point for the optics, 54 empty bands) and 38 min (95 empty bands, k·p interpolation between the k-points) on 16 vCPUs (Intel Xeon).", "Together these used 11 vCPU-hours."]}}